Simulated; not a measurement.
{"formula": "CaPd3In6", "space_group": "P2_1/m", "property": "Bader charges", "method": {"name": "r²SCAN, with Bader's analysis of the density", "program": "our DFT code", "known_error": "In our tests on over 100 crystals, our DFT code's and VASP's mean charges of an element differed by 0.01 e in the median, and by about 0.3 e at most, in perchlorates, where our DFT code's match a calculation with all the electrons."}, "notes": ["Sites are numbered by element in the order of the structure's list, and are given only where an element's atoms differ by 0.05 e or more.", "A Bader charge is not an oxidation state: in a salt it's usually smaller, and in an alloy it also counts how the atoms share the space.", "Our own script averages the atoms' charges, and gives any maximum of the density on a bond between two like atoms of a non-metal or metalloid to those atoms.", "Electrons between the atoms, as in an electride, count as an atom's unless the density has a maximum there."], "values": {"mean_charges_e": {"Ca": 1.38, "Pd": -0.95, "In": 0.25}, "charges_of_unlike_sites_e": {"Pd1": -1.03, "Pd2": -0.91, "Pd3": -0.91, "In1": 0.15, "In2": 0.39, "In3": 0.32, "In4": 0.15, "In5": 0.4, "In6": 0.07}, "mean_basin_volumes_Å3": {"Ca": 14.3, "Pd": 22.8, "In": 22.6}}, "structure": {"cell": {"a": 9.258, "b": 4.478, "c": 10.55, "beta": 93.46}, "sites": [["Ca", "2e", 0.1071, 0.25, 0.2508], ["Pd", "2e", 0.1129, 0.25, 0.671], ["Pd", "2e", 0.5008, 0.25, 0.3362], ["Pd", "2e", 0.7645, 0.25, 0.9576], ["In", "2e", 0.0846, 0.25, 0.93], ["In", "2e", 0.3606, 0.25, 0.5511], ["In", "2e", 0.4231, 0.25, 0.0761], ["In", "2e", 0.6512, 0.25, 0.7091], ["In", "2e", 0.7454, 0.25, 0.2156], ["In", "2e", 0.8777, 0.25, 0.4992]], "relaxed_in": "r²SCAN", "starting_structure": "a calculated one from the Alexandria database"}, "ground_state": {"method": "r²SCAN", "program": "our DFT code", "energy_above_hull_meV_per_atom": 71, "magnetic_order": "none"}, "run_times": {"this_property": ["Our DFT code, r²SCAN single point with Bader charges (20 atoms, 216 k-points): 39 s on 16 vCPUs (Intel Xeon)."]}}